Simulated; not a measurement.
{"formula": "Cu3PdBr8", "space_group": "C2/m", "property": "relaxed structure and formation energy", "method": {"name": "r²SCAN+rVV10", "program": "dft", "known_error": "On crystals of molecules or chains in our tests, it missed measured formation enthalpies by 0.07 eV per atom and volumes by 3% on average. Its competing phases and elements may have used any of our builds. Put on one zero, their energies agreed within 0.13 meV per atom in nine of ten, but about one magnetic run in fifty ended in another state."}, "notes": ["The hull is built from a list of measured and predicted phases of these elements, in the same method. Most of those were relaxed by a learned potential and then loosely by DFT, which in a few left the potential's cell as it was.", "In our tests the cohesive energies of 22 transition metals missed by 0.4 eV per atom on average, and a compound carries its elements' errors in proportion.", "A label such as Cu1 counts that element's sites, in the structure's order.", "The formation energy is relative to fcc Cu, fcc Pd (ferromagnetic in r²SCAN+rVV10, unlike the real metal; the moments lower that metal by about 10 meV per Pd atom) and solid Br₂.", "r²SCAN binds monovalent Cu in halides too weakly against divalent Cu and the metal, by 0.3 to 0.5 eV for each Cu atom in our tests against measurement. So it makes the real CuCl, CuBr and CuI unstable, and halides with less Cu too stable.", "Its gap is called direct or indirect in the zone of the magnetic cell, which is twice as large as the crystal's primitive cell and folds its bands.", "Without a U, the gap in r²SCAN+rVV10 of a compound with moments on an open d shell can be several times too narrow.", "r²SCAN+rVV10 can choose the wrong magnetic order, or give one to a crystal that really has none."], "caution": "Some of these results are doubtful; see the notes after them.", "structure": {"cell": {"a": 14.541, "b": 6.99, "c": 7.082, "beta": 121}, "sites": [["Cu", "2a", 0, 0, 0], ["Cu", "4e", 0.25, 0.25, 0], ["Pd", "2b", 0, 0.5, 0], ["Br", "4i", 0.2322, 0, 0.7482], ["Br", "4i", 0.2537, 0, 0.2411], ["Br", "8j", -0.004, 0.2481, 0.7577]], "relaxed_in": "r²SCAN+rVV10", "before_relaxation": {"source": "a calculated one from the Alexandria database", "space_group": "C2/m", "cell": {"a": 17.001, "b": 7.041, "c": 7.003, "beta": 112.81}, "sites": [["Cu", "2a", 0, 0, 0], ["Cu", "4e", 0.25, 0.25, 0], ["Pd", "2b", 0, 0.5, 0], ["Br", "4i", 0.2466, 0, 0.7597], ["Br", "4i", 0.2483, 0, 0.2364], ["Br", "8j", 0.0194, 0.2481, 0.7813]]}}, "values": {"formation_energy_eV_per_atom": -0.408, "energy_above_hull_meV_per_atom": 9, "cohesive_energy_eV_per_atom": 2.8, "band_gap_eV": 0.43, "gap_is_direct": false, "least_direct_gap_eV": 0.5, "density_g_per_cm3": 5.04, "volume_Å3_per_atom": 25.71, "magnetic_order": "antiferromagnetic", "kind_of_order_is_decided_in_this_method": true, "net_moment_μB_per_formula_unit": 0.0, "dimensions_of_bonding": 1, "is_polar": false, "nearest_neighbours_Å": {"Cu–Br": 2.41, "Pd–Br": 2.44}, "neighbours": {"Cu1": "6 Br (4 at 2.42 and 2 at 3.17 Å)", "Cu2": "6 Br (2 at 2.41, 2 at 2.42 and 2 at 3.17 Å)", "Pd": "6 Br (4 at 2.44 and 2 at 3.35 Å) [PdBr₄ square]", "Br1": "2 Cu at 2.41 Å (93° apart) and 1 Pd at 3.35 Å", "Br2": "3 Cu (2 at 2.42 and 1 at 3.17 Å, the nearest two 92° apart)", "Br3": "2 Cu at 2.42 and 3.17 Å and 1 Pd at 2.44 Å"}, "shortest_distances_of_other_pairs_Å": {"Cu–Cu": 3.5, "Cu–Pd": 3.5}, "lowest_mixture_of_other_formulas": [{"formula": "CuBr2", "space_group": "C2/m", "share_of_atoms": 0.75, "formation_energy_eV_per_atom": -0.422, "structure_is_from": "the Materials Project"}, {"formula": "PdBr2", "space_group": "P2_1/c", "share_of_atoms": 0.25, "formation_energy_eV_per_atom": -0.4, "structure_is_by_analogy": true}], "energy_above_that_mixture_meV_per_atom": 9}, "notes_on_the_results": {"notes": ["DFT reaches this structure both by itself and after a learned potential has taken the relaxation's first steps. No distortion of lower symmetry was looked for, except any that an order of spins or orbitals brings, so the crystal may be unstable against one.", "Through its 6 Br, each Cu shares edges with 4 Cu and 2 Pd. Through its 6 Br, Pd shares edges with 6 Cu.", "The strongest bonds, judged by their lengths, form chains, and the shortest contact between those is Cu–Br at 3.17 Å.", "A non-collinear magnetic order, of which none was calculated, is likely to be lower.", "In its magnetic order, a distortion shifts atoms by up to 0.02 Å, which is averaged out in the structure that is given. Before that averaging, Cu1 has 6 Br (4 at 2.42, 1 at 3.14 and 1 at 3.19 Å)."]}, "run_times": {"relaxation_and_ground_state": ["The learned potential PET-MAD, first guess at the structure, which DFT may not use (12 atoms): 17 s on 4 vCPUs (AMD EPYC).", "r²SCAN+rVV10 single point, 3 runs (12 atoms): from 27 s (32 k-points, spin-polarised) to 51 s (96 k-points, light settings) on 4 vCPUs (Intel Xeon), summing to 1.8 min.", "r²SCAN+rVV10 single point, 23 runs (spin-polarised, light settings): from 6 s (12 atoms, 96 k-points) to 63 s (24 atoms, 64 k-points) on 16 vCPUs, summing to 7.3 min.", "r²SCAN+rVV10 relaxation, 6 runs (spin-polarised): from 7 s (12 atoms, 60 k-points, 2 steps) to 96 s (24 atoms, 144 k-points, 2 steps) on 16 vCPUs, summing to 3.7 min.", "r²SCAN+rVV10 single point with band energies, 2 runs (24 atoms, 144 k-points, spin-polarised): 5.5 min (bands at 68 k-points) and 6.5 min (bands at 155 k-points) on 16 vCPUs (Intel Xeon).", "Together these used 6.3 vCPU-hours."]}}